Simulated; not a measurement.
{"fragment": "F", "formula": "F", "covered_by": "Al*, 24 in the cell, or 17.5 a nm²", "face": "γ-TiAl(110)", "about": "Part of a network of reactions for the thermal atomic layer deposition of TiAl on itself. The slab was cut from the crystal at rev-vdW-DF2's lattice (a = 2.808, c = 4.064 Å), and is 8.4 Å thick, with its lowest 57% of atoms held and Al outermost. Its indices are those of the usual four-atom cell, whose a is √2 times that one. In rev-vdW-DF2 it had the lowest surface energy, by only 1 to 3%, of 8 endings of 5 low-index faces that aren't polar, each in its smallest cell, at chemical potentials midway between those of the film's equilibria with its two neighbouring solids. In rev-vdW-DF2's tests of this slab with Cl, CO and an adatom, a finer k-mesh than the energies' moved an energy of adsorption by up to 0.02 eV (1.3%), a wider cell (where the site was the same) by 0.02 eV (1.4%), and more held layers by 0.09 eV (6.0%), where the percentages are of those energies' mean size. The film is taken to be this form of the crystal, though it may grow in another, or be amorphous. The clean slab has no moment in rev-vdW-DF2, but r²SCAN+rVV10 has a magnetic state that is 5 meV an atom lower, which isn't used.", "method": "Plane-wave PAW DFT in our DFT code. rev-vdW-DF2 made the structures and vibrations, from starts that learned potentials proposed, and r²SCAN+rVV10, optB88-vdW and RPBE are single points on those structures. optB88-vdW is close kin to rev-vdW-DF2, so their agreement shows little. RPBE has no dispersion, so it binds large fragments too weakly, to the slab and to each other. A star marks what is adsorbed. Energies are electronic, with no zero-point energy unless they say so. PET-MAD ran with D3 dispersion. The slab is Al48Ti36, with its lowest 48 atoms held, in a cell of 1.37 nm² by 27.5 Å, with a dipole correction. Its k-mesh is 2×2 shifted for structures and 3×3 for energies, which are extrapolated from a Gaussian smearing of 0.2 eV. Each energy had a search for lower electronic states. rev-vdW-DF2's also tested for a magnet, and the other methods have spin only where it found one. In a bond or a structure the slab's atoms are marked (s) and the layer's (l), and z is from the slab's highest atom under the layer alone. Atoms count as bonded within 1.22 times the sum of their covalent radii plus 0.1 Å, and hollows of different stacking aren't told apart. Wavenumbers are with the slab held still, so by the reduced mass the stretch of a bond to one of its atoms is too low, by up to about half where that atom is much the lighter. The layer is held still too, so the stretch of a heavy atom's bond to one of its light atoms can be several times too low. The layer serves as the surface. Its atoms stay near their places in the lowest arrangement found in which all touch the slab, and none of the slab's moves by over about 1.8 Å. Each energy is taken against that layer alone. Whatever the equation names is added to the whole layer. Whether such a layer would form, or last at a process's temperature, isn't tested here.", "the_layer_alone_in_rev-vdW-DF2": {"copies_by_their_bonds": {"Al to 4 Al and 1 Ti": 12, "Al to 1 Al": 12}, "contacts_of_bonding_length_between_copies": {"Al–Al": 72}}, "known_errors": ["Against 9 binding energies of H, O and small molecules on Ru, Rh and Ir, derived from measurements, the mean absolute error was 0.33 eV (29% of the mean size) in rev-vdW-DF2, 0.49 (43%) in r²SCAN+rVV10, 0.33 (29%) in optB88-vdW and 0.29 (25%) in RPBE. In rev-vdW-DF2, all of them were too strong. RPBE's error is mostly that of NH₃ and two alkanes, which it binds too weakly or not at all. In rev-vdW-DF2, 7 differences between them of over 0.2 eV (0.61 on average) were 25% off, and 100% had the right sign. So rev-vdW-DF2 missed our pass mark (0.2 eV and 25%, with differences under 50% off and 85% right in sign). Trends between faces are barely tested. No measured case had a halogen, a precursor or a large ligand, or was on Mo or a compound.", "That check is of clean faces. Among spectators only two values were checked, water's binding among O on Ru and CO's barrier to burning among O on Rh (with 0.44 of a layer, against the measured 0.5), and the mean absolute error was 0.18 eV (20% of the mean size) in rev-vdW-DF2, 0.33 (37%) in r²SCAN+rVV10, 0.18 (21%) in optB88-vdW and 0.27 (30%) in RPBE. These are too few for a pass.", "A lower arrangement may exist. A fragment that is no step's reactant has seldom had such a start.", "Of 161 random states and tops on covered faces, a search twice as long from another seed found one lower by over 0.1 eV for 29 (18%), by 1.12 eV at most, and only a higher one for 25. It found one for 1 of the 2 that had none.", "In 14 random cases with no spin in the narrower cells, VASP's r²SCAN+rVV10 gave the saddles' heights over their two ends within 0.008 eV of this program's on average (1.0% of their mean size), and 0.04 eV at worst."], "search": "The learned potential PET-MAD relaxed 32 starts. Another learned potential relaxed the lowest again, with more starts. DFT relaxed 3 of the proposed structures.", "reaction": "F(g) → F*", "its_energy_eV": {"covered": {"rev-vdW-DF2": -5.64, "r²SCAN+rVV10": -5.53, "optB88-vdW": -5.65, "RPBE": -5.14, "range": "0.51 eV, 9% of their mean size (0.12 eV without RPBE)", "signs": "agree"}, "clean": {"rev-vdW-DF2": -5.36, "r²SCAN+rVV10": -5.18, "optB88-vdW": -5.37, "RPBE": -4.86}}, "rise_from_the_clean_face_eV": {"rev-vdW-DF2": -0.28, "r²SCAN+rVV10": -0.36, "optB88-vdW": -0.28, "RPBE": -0.28, "range": "0.08 eV, 27% of their mean size (0.08 eV without RPBE)", "signs": "agree"}, "in_rev-vdW-DF2": {"bonded": "F to 2 Al", "bonded_on_the_clean_face": "F to 2 Al", "bonds_to_the_slab_Å": {"F1–Al(l)": [1.9, 1.9]}, "bader_charge_e": -0.99, "work_function_eV": {"the_layer_alone": 4.44, "with_it": 4.4}, "wavenumbers_cm-1": "136 234 315", "structure_Å": "F1 0.00 0.00 3.92; Al(l) 0.00 1.56 2.83; Al(l) -0.01 -1.55 2.83"}, "run_times": ["a search for a fragment's layers with the learned potential PET-MAD (114 atoms): 3,559 s on 16 vCPUs (AMD EPYC).", "anneals by molecular dynamics, and relaxations with a learned potential, and not DFT (108 atoms): 106 s on one shared H100.", "relaxations with a learned potential, and not DFT, 2 runs (108 to 109 atoms): 1 to 3 s each on one shared H100.", "rev-vdW-DF2 relaxation of a slab in our DFT code, 4 runs (108 to 109 atoms): 40 to 124 s each on 16 vCPUs (AMD EPYC, Intel Xeon).", "rev-vdW-DF2 single point on a slab in our DFT code, with a search for lower electronic states, 4 runs (108 to 109 atoms): 56 to 735 s each on 16 vCPUs (Intel Xeon).", "a search for a fragment's poses with the learned potential PET-MAD (109 atoms): 97 s on 16 vCPUs (AMD EPYC).", "r²SCAN+rVV10 single point on a slab in our DFT code, with a search for lower electronic states, 2 runs (108 to 109 atoms): 217 to 364 s each on 16 vCPUs (AMD EPYC, Intel Xeon).", "optB88-vdW single point on a slab in our DFT code, with a search for lower electronic states, 2 runs (108 to 109 atoms): 52 to 62 s each on 16 vCPUs (AMD EPYC).", "RPBE single point on a slab in our DFT code, with a search for lower electronic states, 2 runs (108 to 109 atoms): 77 to 89 s each on 16 vCPUs (Intel Xeon).", "rev-vdW-DF2 force constants of an adsorbate by finite differences in our DFT code (109 atoms): 115 s on 16 vCPUs (AMD EPYC)."]}